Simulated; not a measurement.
{"formula": "Sm4Ge3S12", "space_group": "R3c", "property": "elastic stiffness", "method": {"name": "r²SCAN, from the stresses under strains of about 1% with the atoms relaxed, at 0 K", "program": "our DFT code", "known_error": "In our tests of r²SCAN on semiconductors and insulators without moments, the bulk modulus was typically 6% from the measured one (167 crystals), and the shear modulus 4%, mostly too high (57)."}, "notes": ["The constants are the independent ones, in Voigt's notation, with x along a and y in the plane of a and b.", "The first three moduli are a polycrystal's, as Hill's means of Reuss's and Voigt's bounds, and they give the sound speeds and the Debye temperature. The hydrostatic bulk modulus is a single crystal's, in the limit of zero pressure. The minimum conductivity is Cahill's estimate of what vibrations alone would carry in the same solid fully disordered, at high temperature, and isn't the crystal's.", "An elastically stable crystal can still have unstable vibrations.", "With 4f held in the core, any softening from those electrons' order or their response to a strain is left out. In our tests on 19 such crystals of trivalent lanthanides, eight of them elements, the bulk modulus was typically 4% from the measured one.", "The remaining notes are on the crystal's structure and ground state.", "Sm is calculated as trivalent, with its 4f electrons held in the core, so their moment and levels are left out. Its PAW file is pslibrary's, regenerated with an added f projector that was set by agreement with VASP.", "Sm's empty 4f level may really lie below the conduction band, and narrow the gap.", "The gap in r²SCAN is usually too narrow, unless a real 4f level lies inside it."], "caution": "Some of these results are doubtful; see the notes after them.", "values": {"bulk_modulus_GPa": 57.2, "shear_modulus_GPa": 13.4, "young_modulus_GPa": 37.2, "poisson_ratio": 0.39, "elastically_stable": true, "elastic_constants_GPa": {"C11": 70.5, "C12": 56.1, "C13": 39.7, "C33": 105, "C44": 22.3, "C14": 6.8}, "density_g_per_cm3": 4.7, "hydrostatic_bulk_modulus_GPa": 57.1, "bulk_modulus_bounds_GPa": [57.1, 57.4], "shear_modulus_bounds_GPa": [9.0, 17.7], "universal_anisotropy_index": 4.9, "bulk_over_shear_modulus": 4.28, "young_moduli_along_x_y_z_GPa": [18.5, 18.5, 80.0], "linear_compressibilities_along_x_y_z_per_TPa": [6.44, 6.44, 4.66], "longitudinal_sound_speed_km_per_s": 3.99, "transverse_sound_speed_km_per_s": 1.69, "mean_sound_speed_km_per_s": 1.91, "debye_temperature_K": 201, "minimum_lattice_thermal_conductivity_W_per_m_K": 0.52}, "measured": ["Measured: density 4.73 g/cm³ (hexagonal, X-ray density).", "Measured: density 4.73 g/cm³ (hexagonal axes, rhombohedral, calculated from X-ray cell).", "Measured: density 4.73 g/cm³ (rhombohedral R3c, X-ray density)."], "structure": {"cell": {"a": 19.312, "c": 7.896}, "sites": [["Sm", "6a", 0, 0, 0], ["Sm", "18b", 0.0064, 0.2345, 0.2154], ["Ge", "18b", 0.1467, 0.4678, 0.3299], ["S", "18b", 0.0633, 0.3927, 0.5317], ["S", "18b", 0.0884, 0.2023, 0.505], ["S", "18b", 0.1231, 0.0592, 0.2498], ["S", "18b", 0.1516, 0.3789, 0.1637]], "relaxed_in": "r²SCAN", "starting_structure": "a calculated one from the Materials Project"}, "ground_state": {"method": "r²SCAN", "program": "our DFT code", "energy_above_hull_meV_per_atom": 0, "magnetic_order_without_4f_moments": "none"}, "notes_on_the_results": {"notes": ["The crystal is so anisotropic that its polycrystal's shear modulus, and what follows from that, is only a rough guide."]}, "run_times": {"this_property": ["Our DFT code, r²SCAN relaxation in a fixed cell for the elastic constants, 5 runs (38 atoms, 28 k-points): from 21 s (3 steps) to 2.1 min (6 steps) on 16 vCPUs (AMD EPYC), summing to 7.0 min."]}}